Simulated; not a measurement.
{"formula": "KBaPdF6", "space_group": "Cm", "property": "effective masses", "method": {"name": "r²SCAN without spin–orbit coupling or phonons, as the bare bands' conductivity masses, averaged over each edge's carriers at 300 K", "program": "The DFT code and BoltzTraP2 26.3.1"}, "notes": ["A carrier's mass is the harmonic mean over directions.", "The distance to the next band is the least at one k-point, among the states within 0.1 eV of the edge.", "The moments are held in their order, which a real crystal may have lost at 300 K. Another order, even of nearly the same energy, can halve or double a heavy mass.", "Values are capped at 50 mₑ. A heavier mass is only rough, and the interpolation's noise can make it far too light.", "The remaining notes are on the crystal's structure and ground state.", "r²SCAN can choose the wrong magnetic order, or give one to a crystal that really has none."], "caution": "Some of these results are doubtful; see the notes after them.", "values": {"electron_mass_mₑ": 5.1, "electron_masses_by_direction_mₑ": {"along b": 2.0, "along a": 12, "along c": "over 50"}, "electron_density_of_states_mass_mₑ": 9.1, "effective_density_of_conduction_states_at_300_K_per_cm3": 6.9e+20, "distance_to_the_next_conduction_band_of_its_spin_eV": 0.45, "hole_mass_mₑ": 32, "hole_masses_by_direction_mₑ": {"along b": 12, "at 14° from the normal to the bc plane": "over 50", "at 14° from c": "over 50"}, "hole_density_of_states_mass_mₑ": 21, "effective_density_of_valence_states_at_300_K_per_cm3": 2.4e+21, "distance_to_the_next_valence_band_of_its_spin_eV": 1.01}, "structure": {"cell": {"a": 10.39, "b": 5.657, "c": 4.522, "beta": 90.24}, "sites": [["K", "2a", 0, 0, 0], ["Ba", "2a", 0.3383, 0, 0.4574], ["Pd", "2a", 0.6671, 0, 0.7391], ["F", "2a", 0.4805, 0, 0.9643], ["F", "2a", 0.8473, 0, 0.4971], ["F", "4b", 0.0882, 0.2503, 0.5003], ["F", "4b", 0.2479, 0.2441, 0.967]], "relaxed_in": "r²SCAN", "starting_structure": "a calculated one from the Alexandria database"}, "ground_state": {"method": "r²SCAN", "program": "dft", "energy_above_hull_meV_per_atom": 10, "magnetic_order": "antiferromagnetic"}, "notes_on_the_results": {"notes": ["Electrons: 1.98 mₑ along b, 11.6 along a and 1000 along c, with a harmonic mean of 5.07. Their density-of-states mass, with all bands and valleys, is 9.10 mₑ. At the edge's own wavevector, the next band of its spin lies 0.57 eV higher. Among the states within 0.1 eV of the edge, that vertical distance falls to about 0.45 eV.", "Holes: 12.4 mₑ along b, 110 at 14° from the normal to the bc plane and 420 at 14° from c, with a harmonic mean of 32.4. Their density-of-states mass, with all bands and valleys, is 20.7 mₑ. At the edge's own wavevector, the next band of its spin lies 1.04 eV lower. Among the states within 0.1 eV of the edge, that vertical distance falls to about 1.01 eV.", "The gap of these bands, 1.16 eV, is well under HSE06's, 2.90, so their edges may be other states than the real ones, or have other shapes.", "The magnetic cell is twice as large as the crystal's primitive cell. That folds the bands, so the next band can be the same one, brought from another wavevector.", "The remaining notes are on the crystal's structure and ground state.", "The crystal's relaxation began in space group P1 with 9 atoms in the primitive cell, and ended within 0.03 Å of the higher symmetry of space group Cm.", "Without a U, the gap in r²SCAN of a compound with moments on an open d shell can be several times too narrow."], "on_the_method": {"known_error": "We have no test on magnets or on bands as narrow as its electrons' and holes', whose masses depend strongly on the functional, and whose real carriers often hop as small polarons."}}, "run_times": {"this_property": ["r²SCAN single point with band energies, 5 runs (18 atoms, 144 k-points, spin-polarised): from 23 s (bands at 2 k-points) to 2.9 min (bands at 306 k-points) on 16 vCPUs, summing to 8.5 min.", "BoltzTraP2, band interpolation and Boltzmann transport (18 atoms, 6 bands, 388 irreducible k-points): 6 s on 4 vCPUs (AMD EPYC).", "Together these used 2.3 vCPU-hours."]}}